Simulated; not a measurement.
{"formula": "Cu4GeS4", "space_group": "P2_1/c", "property": "orbital make-up of the electronic states", "method": {"name": "r²SCAN, with Löwdin's projections of the states", "program": "our DFT code", "known_error": "In our tests on 61 crystals, our DFT code and VASP agreed within 0.05 eV on a centre and 1 point on a share nine times in ten, but another choice of orbitals often changes a share by 10 to 60% of itself, and typically moves a centre by 0.1 eV, or by 0.3 for an early metal's d and 0.7 for a metal's p."}, "notes": ["Our DFT code projects the states on free atoms' orbitals, made orthogonal by Löwdin's method, and our own script averages over energy, so counts and shares are approximate.", "A shell's centre is the mean energy of the middle 80% of its filled states, over all its element's atoms, and its marks are the means around their 10% and 90% points. Its count includes its share of the bonds, so a formally empty shell has one too.", "Energies are from the valence-band top, and states are counted down to −12 eV, or −17 for Ge 4s, Ge 4p and S 3p. A shell may have gaps between its marks, so its centre is a mean and needn't be a level. Weight in a distant band can pull a mark far out, and the centre too.", "The shares of the highest filled and the lowest empty state are means over any states that are degenerate with them. Those within 0.3 eV can differ, since a flatter band nearby can outweigh that state.", "The remaining notes are on the crystal's structure and ground state.", "r²SCAN puts Cu's and Ag's filled d levels too high, so such a compound's gap is typically 0.6 to 1.1 eV too narrow, and can close."], "caution": "Some of these results are doubtful; see the notes after them.", "values": {"filled_shells": {"Cu 3d": {"electrons_per_atom": 9.8, "centre_eV": -2.3, "lower_mark_eV": -4.2, "upper_mark_eV": -1.1}, "Ge 4s": {"electrons_per_atom": 1.3, "centre_eV": -10.66, "lower_mark_eV": -15.6, "upper_mark_eV": -4.5}, "Ge 4p": {"electrons_per_atom": 2.1, "centre_eV": null, "lower_mark_eV": null, "upper_mark_eV": -2.0}, "S 3p": {"electrons_per_atom": 4.8, "centre_eV": -4.58, "lower_mark_eV": -7.0, "upper_mark_eV": -1.0}}, "shares_within_0.3_eV_of_the_valence_band_top_percent": {"Cu 3d": 51, "S 3p": 44, "Ge 4p": 1, "the rest": 4}, "shares_within_0.3_eV_of_the_conduction_band_bottom_percent": {"S 3p": 29, "Ge 4s": 18, "Cu 3d": 11, "Ge 4p": 1, "the rest": 40}, "shares_of_the_highest_filled_state_percent": {"Cu 3d": 49, "S 3p": 48, "the rest": 2}, "shares_of_the_lowest_empty_state_percent": {"S 3p": 20, "Ge 4s": 18, "Cu 3d": 10, "Ge 4p": 1, "the rest": 51}}, "structure": {"cell": {"a": 9.756, "b": 13.091, "c": 9.962, "beta": 100.54}, "sites": [["Cu", "4e", 0.0667, 0.1591, 0.0687], ["Cu", "4e", 0.1668, 0.1371, 0.4253], ["Cu", "4e", 0.1817, 0.6564, 0.1787], ["Cu", "4e", 0.2347, 0.5889, 0.4955], ["Cu", "4e", 0.3011, 0.1581, 0.8187], ["Cu", "4e", 0.3402, 0.6825, 0.7208], ["Cu", "4e", 0.3867, 0.0469, 0.5295], ["Cu", "4e", 0.417, 0.6859, 0.9877], ["Ge", "4e", 0.0514, 0.5871, 0.8081], ["Ge", "4e", 0.4389, 0.0873, 0.1828], ["S", "4e", 0.0036, 0.0772, 0.2524], ["S", "4e", 0.1061, 0.6743, 0.6258], ["S", "4e", 0.127, 0.1751, 0.6334], ["S", "4e", 0.2339, 0.5844, 0.9891], ["S", "4e", 0.2576, 0.0825, 0.0093], ["S", "4e", 0.3688, 0.6701, 0.3626], ["S", "4e", 0.3813, 0.1746, 0.3652], ["S", "4e", 0.4868, 0.0711, 0.7474]], "relaxed_in": "r²SCAN", "starting_structure": "a calculated one from the Materials Project"}, "ground_state": {"method": "r²SCAN", "program": "our DFT code", "energy_above_hull_meV_per_atom": 55, "magnetic_order": "none"}, "notes_on_the_results": {"notes": ["Part of Ge 4p lies far down, among the s bands, which pull its lower mark down to −14.4 eV, and can pull its centre too, which comes out at −7.30 eV, so neither is given as a value.", "The rest of the states lies in shells that aren't named, such as most elements' outer s, or in no orbital, as between the atoms. At the conduction-band bottom it is so large that the named shells are a poor description. Most metals' empty p shells aren't projected on, so their neighbours' counts and shares take in part of that weight."]}, "run_times": {"this_property": ["Our DFT code, r²SCAN single point with density of states (72 atoms, 3×3×3 k-mesh, 180-point k-mesh for the density of states): 11 min on 16 vCPUs (AMD EPYC)."]}}